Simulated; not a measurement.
{"material": "amorphous SiO₂/largely crystalline HfO₂ with an oxide layer of 50% Dy and 50% Ta", "family": "dipole layers between amorphous silica and largely crystalline hafnia", "design": {"dopant": "Ta", "codopant": "Dy", "share": 50}, "added_cations_1e14_per_cm2": {"Dy": 3.63, "Ta": 3.63}, "method": "Learned potentials made this structure. NEP89 quenched the two films, and PET-MAD relaxed them, and then, with every mass set to 25 u, melted the middle of the stack at 5000 K, held it at 3200 K for 4.5 ps, cooled it to 1400 K in 9 ps and then to 100 K, and relaxed it. r²SCAN in our DFT code at 500 eV (PAW, Γ point, dipole correction) then relaxed it for up to 12 steps, towards 0.12 eV/Å. Atoms tagged 0 stayed where the potentials put them, and those tagged 2 moved as one body. The undoped stacks' and crystalline oxides' values were calculated beforehand in our DFT code, with the same PAW files. A threshold shift is the vacuum step of a blank, which is the same stack with a layer of HfO₂, less this stack's. The learned potential is poor for open 4f shells, so it melted Y in place of Dy, and only the DFT relaxation tells the two apart. There Dy is trivalent, with its 4f electrons held in the core, so their levels are left out of the gap.", "check_against_measurements": "This method missed its check: for six elements, differences between mean shifts were 0.32 V off, where 0.25 was allowed and predicting no change gives 0.44. That supports a large change's direction, and not its size. The other quantities are unchecked. Measured with Dy alone, in other stacks: about −0.25 V from a 1 nm cap, of which an unknown share reached the interface (Van Elshocht et al., Journal of Vacuum Science and Technology B 27, 209, 2009).", "limits": "There is no silicon channel, gate metal or fixed charge, and the layer was put at the interface by hand. The potentials have no explicit long-range electrostatics. PET-MAD's energies favour large dipoles more than r²SCAN's do, so it probably exaggerates differences between layers. The slab's free faces can set its gap. The melt's height is fixed by an assumed volume for each oxide, which the added thickness mostly repeats.", "note": "This is one small glass. Its step scatters from glass to glass by 0.6 to 1.2 V, depending on the layer, so only the mean of many is a prediction. A state's shares are as our DFT code divides it among the atoms, and another division would give other shares.", "caution": "Some of these results are doubtful; see the notes after them.", "zero_of_the_shifts": "The blank only adds HfO₂ to HfO₂, which should shift nothing, yet its vacuum step lies 0.26 ± 0.05 V from that of the stack with no layer, for an unknown cause. So the zero of these shifts is unsure by about that much, and those from the blank were mostly more negative than the measured ones. This layer's mean shift is negative from the blank and positive from the stack with no layer, so the calculation doesn't show which way it moves a threshold.", "threshold_shift_of_all_cells_V": {"mean": -0.116, "standard_error": 0.074, "cells": 128, "mean_from_the_stack_with_no_layer": 0.149}, "r2SCAN": {"vacuum_step_hafnia_less_silica_eV": -1.14, "slab_gap_eV": 4.291, "highest_filled_state_shares": {"O": 0.96, "Si": 0.0, "Hf": 0.04, "Ta": 0.0, "Dy": 0.0}, "lowest_empty_state_shares": {"O": 0.39, "Si": 0.0, "Hf": 0.1, "Ta": 0.49, "Dy": 0.01}, "threshold_shift_V": -0.718, "largest_force_left_eV_per_angstrom": 0.11, "dopants": {"Dy": {"effective_coordination_number": 4.92, "oxygen_bond_angstrom": 2.242, "share_of_its_oxygens_on_Si": 0.15, "share_of_its_oxygens_on_Hf": 0.55}, "Ta": {"effective_coordination_number": 4.52, "oxygen_bond_angstrom": 1.903, "share_of_its_oxygens_on_Si": 0.0, "share_of_its_oxygens_on_Hf": 0.53}}, "Si_O_Si_bridges": 47, "oxygens_on_one_Si": 2, "O_O_bonds": 0}, "structure_from_the_learned_potentials": {"cell_angstrom": [10.5, 10.5, 30.0], "elements": "O O Si O Si O O O O O Si Si O O O O O O O Si O O Si O O O O O Si O O O O Si O Si O Si O O Si O O O Si O O O Si O Si Si Si Si Si O O O O O O O O O Si Si Si Si O Si O Si Hf O O O Hf Hf O O O O O O Hf Hf O O O O O O O O O O O O O O O Hf Hf O O Hf Hf O O Hf Hf O O O Hf O O Hf Hf Hf O Hf O O O O O Hf O O Hf Hf O Hf O O O O Hf Hf O O Hf Hf O O Ta O O O Dy O O O Dy O Ta Dy Ta O O O Ta Dy O O O O", "tags": "000100110111100000111011001101010000010101100100101111111100111110000000112212212121222121111221222222112111122221221122112121122211211112121112111111111111111111111111", "positions_angstrom": [[3.497, 2.172, 6.478], [4.709, 10.22, 8.805], [0.591, 2.062, 8.84], [7.482, 2.58, 9.518], [2.102, 1.363, 6.488], [1.678, 7.81, 5.38], [0.636, 2.155, 10.455], [3.432, 3.931, 12.027], [9.574, 1.588, 8.496], [8.608, 0.441, 10.678], [6.958, 4.029, 9.943], [9.448, 5.218, 11.584], [5.763, 3.9, 10.997], [1.025, 2.388, 5.823], [9.637, 4.157, 6.571], [4.038, 8.484, 6.032], [7.383, 0.137, 8.447], [5.687, 0.768, 6.638], [4.875, 8.43, 10.79], [4.765, 4.865, 11.874], [10.31, 6.048, 10.476], [10.448, 8.305, 9.113], [4.623, 1.038, 9.794], [8.154, 4.726, 10.775], [1.365, 6.654, 7.761], [8.922, 6.267, 8.192], [8.258, 7.679, 10.442], [2.364, 7.782, 10.032], [2.509, 8.99, 6.138], [8.797, 9.212, 12.582], [2.26, 10.498, 5.613], [3.345, 1.468, 10.717], [4.19, 7.248, 8.409], [8.236, 1.189, 9.315], [9.948, 6.637, 5.845], [6.011, 10.142, 7.779], [7.526, 5.428, 6.151], [3.95, 7.344, 10.01], [5.747, 3.474, 6.553], [5.2, 9.844, 13.0], [4.978, 2.168, 7.092], [6.251, 8.367, 15.559], [10.247, 3.943, 12.218], [4.911, 2.234, 8.736], [9.001, 5.64, 6.7], [7.283, 0.918, 12.98], [5.216, 6.1, 6.513], [1.629, 1.094, 8.036], [0.36, 2.411, 12.036], [0.963, 3.523, 8.2], [5.083, 8.35, 12.411], [9.455, 7.066, 9.498], [5.73, 0.768, 12.506], [3.302, 2.338, 12.131], [8.154, 7.788, 12.072], [4.267, 5.964, 10.762], [5.407, 5.31, 13.266], [1.801, 2.177, 12.773], [6.573, 4.87, 8.606], [2.074, 9.091, 7.691], [5.498, 3.135, 18.237], [5.806, 0.838, 10.883], [9.876, 1.295, 12.71], [4.586, 1.815, 13.015], [8.64, 0.33, 12.276], [6.244, 4.941, 6.999], [4.938, 7.596, 7.041], [1.471, 7.997, 8.686], [6.199, 8.6, 7.313], [1.042, 6.544, 6.162], [1.518, 5.007, 5.878], [0.704, 3.779, 6.598], [9.935, 8.921, 20.501], [1.08, 10.402, 20.974], [6.384, 6.539, 22.805], [9.884, 4.016, 22.615], [6.345, 4.007, 20.499], [8.134, 5.424, 23.097], [8.13, 9.303, 24.551], [8.268, 10.394, 20.915], [6.384, 4.014, 22.613], [9.57, 5.095, 18.8], [2.884, 6.538, 22.806], [1.686, 5.546, 14.472], [4.633, 5.424, 23.097], [1.132, 0.176, 23.083], [8.137, 6.864, 24.617], [8.145, 4.968, 21.087], [9.883, 1.295, 22.797], [10.413, 3.372, 15.602], [0.945, 5.159, 20.762], [2.671, 2.512, 18.889], [4.912, 5.737, 16.845], [4.631, 9.304, 24.554], [4.634, 6.863, 24.62], [8.457, 8.727, 17.187], [6.381, 9.267, 22.601], [4.632, 4.05, 24.566], [9.884, 6.541, 22.795], [4.631, 1.608, 24.611], [9.884, 9.27, 22.599], [6.384, 8.013, 24.187], [4.744, 6.502, 19.162], [1.022, 2.658, 20.788], [2.884, 9.264, 22.6], [9.742, 3.836, 20.429], [1.114, 1.268, 19.356], [1.288, 7.851, 20.4], [7.825, 2.66, 20.028], [1.132, 5.424, 23.096], [9.884, 8.012, 24.182], [1.134, 4.05, 24.568], [1.133, 1.607, 24.614], [2.721, 10.416, 19.072], [2.884, 8.013, 24.188], [2.883, 1.291, 22.795], [3.157, 8.64, 15.542], [6.58, 9.607, 16.998], [9.884, 2.757, 24.195], [6.383, 2.757, 24.193], [2.965, 5.456, 19.13], [1.002, 6.248, 18.972], [8.132, 4.05, 24.569], [7.74, 0.958, 17.125], [2.882, 4.014, 22.612], [4.621, 10.37, 20.958], [6.486, 10.489, 19.083], [4.632, 0.175, 23.081], [1.129, 6.863, 24.617], [6.383, 1.291, 22.799], [8.326, 0.977, 19.017], [2.883, 3.837, 20.457], [8.133, 1.608, 24.615], [2.998, 9.007, 20.52], [9.939, 2.383, 18.703], [10.014, 10.237, 18.906], [4.599, 10.391, 17.148], [1.132, 9.303, 24.553], [8.047, 6.849, 18.386], [8.133, 0.178, 23.082], [1.456, 7.836, 17.481], [4.661, 5.252, 20.928], [6.447, 9.048, 20.508], [2.883, 2.757, 24.191], [6.622, 7.684, 12.65], [8.938, 6.421, 12.649], [1.564, 4.223, 15.722], [9.943, 7.621, 18.706], [3.82, 7.637, 13.06], [3.317, 3.367, 15.887], [4.557, 1.235, 19.142], [4.763, 7.834, 20.722], [8.119, 7.876, 20.402], [1.241, 5.12, 17.246], [6.415, 6.337, 14.977], [6.553, 5.506, 19.099], [2.966, 9.337, 17.207], [8.758, 3.797, 16.914], [10.428, 8.902, 17.009], [3.592, 8.128, 18.585], [4.644, 2.771, 20.701], [8.071, 5.885, 16.61], [5.023, 3.907, 16.634], [1.972, 7.639, 14.152], [0.107, 8.471, 15.248], [6.278, 8.005, 18.474], [1.264, 10.349, 16.971], [6.606, 3.832, 15.71]]}, "structure_after_r2SCAN": {"cell_angstrom": [10.5, 10.5, 30.0], "elements": "O O Si O Si O O O O O Si Si O O O O O O O Si O O Si O O O O O Si O O O O Si O Si O Si O O Si O O O Si O O O Si O Si Si Si Si Si O O O O O O O O O Si Si Si Si O Si O Si Hf O O O Hf Hf O O O O O O Hf Hf O O O O O O O O O O O O O O O Hf Hf O O Hf Hf O O Hf Hf O O O Hf O O Hf Hf Hf O Hf O O O O O Hf O O Hf Hf O Hf O O O O Hf Hf O O Hf Hf O O Ta O O O Dy O O O Dy O Ta Dy Ta O O O Ta Dy O O O O", "tags": "000100110111100000111011001101010000010101100100101111111100111110000000112212212121222121111221222222112111122221221122112121122211211112121112111111111111111111111111", "positions_angstrom": [[3.497, 2.172, 6.478], [4.709, 10.22, 8.805], [0.591, 2.062, 8.84], [7.498, 2.584, 9.51], [2.102, 1.363, 6.488], [1.678, 7.81, 5.38], [0.645, 2.12, 10.458], [3.356, 3.831, 11.88], [9.574, 1.588, 8.496], [8.596, 0.432, 10.673], [6.939, 4.014, 9.93], [9.427, 5.184, 11.558], [5.719, 3.836, 10.937], [1.025, 2.388, 5.823], [9.637, 4.157, 6.571], [4.038, 8.484, 6.032], [7.383, 0.137, 8.447], [5.687, 0.768, 6.638], [4.966, 8.381, 10.681], [4.674, 4.781, 11.764], [10.303, 6.021, 10.463], [10.448, 8.305, 9.113], [4.615, 1.028, 9.781], [8.1, 4.739, 10.786], [1.365, 6.654, 7.761], [8.922, 6.267, 8.192], [8.272, 7.673, 10.414], [2.363, 7.79, 10.036], [2.509, 8.99, 6.138], [8.722, 9.189, 12.566], [2.26, 10.498, 5.613], [3.314, 1.362, 10.706], [4.19, 7.248, 8.409], [8.236, 1.189, 9.315], [9.948, 6.637, 5.845], [6.011, 10.142, 7.779], [7.526, 5.428, 6.151], [3.947, 7.321, 9.997], [5.747, 3.474, 6.553], [5.241, 9.771, 12.918], [4.978, 2.168, 7.092], [6.249, 8.132, 15.19], [10.195, 3.887, 12.169], [4.911, 2.234, 8.736], [9.001, 5.64, 6.7], [7.26, 0.917, 12.964], [5.216, 6.1, 6.513], [1.629, 1.094, 8.036], [0.33, 2.366, 12.032], [0.963, 3.523, 8.2], [5.11, 8.287, 12.31], [9.465, 7.06, 9.486], [5.716, 0.73, 12.474], [3.264, 2.254, 12.098], [8.144, 7.754, 12.034], [4.212, 5.888, 10.66], [5.277, 5.169, 13.18], [1.773, 2.141, 12.788], [6.573, 4.87, 8.606], [2.074, 9.091, 7.691], [5.514, 2.872, 17.745], [5.805, 0.852, 10.861], [9.866, 1.238, 12.704], [4.546, 1.746, 12.996], [8.608, 0.306, 12.268], [6.244, 4.941, 6.999], [4.938, 7.596, 7.041], [1.471, 7.997, 8.686], [6.199, 8.6, 7.313], [1.042, 6.544, 6.162], [1.518, 5.007, 5.878], [0.704, 3.779, 6.598], [10.025, 8.625, 20.051], [1.136, 10.104, 20.505], [6.458, 6.213, 22.336], [9.958, 3.69, 22.146], [6.416, 3.724, 20.041], [8.207, 5.098, 22.628], [8.203, 8.977, 24.082], [8.346, 10.109, 20.449], [6.457, 3.688, 22.144], [9.666, 4.813, 18.35], [2.957, 6.212, 22.338], [1.66, 5.379, 14.003], [4.707, 5.098, 22.628], [1.206, -0.15, 22.614], [8.21, 6.538, 24.148], [8.227, 4.666, 20.617], [9.956, 0.969, 22.328], [10.451, 3.147, 15.14], [1.028, 4.86, 20.294], [2.745, 2.228, 18.423], [5.031, 5.483, 16.438], [4.704, 8.978, 24.086], [4.707, 6.537, 24.151], [8.506, 8.441, 16.803], [6.454, 8.941, 22.132], [4.705, 3.724, 24.097], [9.957, 6.215, 22.326], [4.705, 1.282, 24.143], [9.957, 8.944, 22.13], [6.458, 7.687, 23.718], [4.816, 6.21, 18.681], [1.1, 2.359, 20.325], [2.957, 8.938, 22.132], [9.824, 3.546, 19.964], [1.19, 0.981, 18.891], [1.378, 7.56, 19.937], [7.878, 2.397, 19.511], [1.206, 5.098, 22.627], [9.957, 7.686, 23.713], [1.208, 3.724, 24.099], [1.206, 1.281, 24.145], [2.803, 10.142, 18.637], [2.957, 7.687, 23.719], [2.956, 0.965, 22.326], [3.107, 8.504, 15.08], [6.646, 9.36, 16.603], [9.957, 2.431, 23.726], [6.456, 2.43, 23.724], [3.032, 5.174, 18.654], [1.08, 5.955, 18.51], [8.205, 3.724, 24.1], [7.829, 0.68, 16.676], [2.955, 3.688, 22.143], [4.704, 10.064, 20.487], [6.558, 10.219, 18.641], [4.705, -0.151, 22.612], [1.202, 6.537, 24.148], [6.456, 0.965, 22.33], [8.398, 0.696, 18.577], [2.963, 3.545, 19.985], [8.206, 1.282, 24.146], [3.088, 8.7, 20.057], [10.009, 2.098, 18.25], [10.079, 9.945, 18.446], [4.669, 10.14, 16.711], [1.205, 8.976, 24.085], [8.133, 6.567, 17.983], [8.206, -0.148, 22.613], [1.514, 7.607, 17.036], [4.724, 4.948, 20.447], [6.502, 8.748, 20.045], [2.956, 2.431, 23.722], [6.608, 7.55, 12.532], [8.931, 6.391, 12.628], [1.602, 4.01, 15.212], [10.03, 7.338, 18.273], [3.804, 7.538, 12.778], [3.358, 3.184, 15.395], [4.631, 0.958, 18.69], [4.828, 7.526, 20.265], [8.2, 7.595, 19.958], [1.312, 4.9, 16.746], [6.557, 6.122, 14.682], [6.633, 5.226, 18.656], [3.018, 9.112, 16.776], [8.807, 3.49, 16.476], [10.481, 8.675, 16.626], [3.676, 7.855, 18.108], [4.718, 2.477, 20.242], [8.178, 5.61, 16.214], [5.088, 3.657, 16.143], [1.892, 7.478, 13.735], [0.095, 8.297, 14.843], [6.35, 7.723, 18.059], [1.311, 10.141, 16.58], [6.706, 3.558, 15.281]]}, "notes_on_the_results": {"known_limit": "Where our DFT code holds a lanthanide's 4f shell in the core, it uses pslibrary's PAW files with an added f projector. That projector was set by agreement with VASP, so a repeat in VASP isn't wholly independent. "}, "run_times": ["melt and quench of 2 cells with the learned potential PET-MAD, 64 runs (168 atoms): 2,017 to 6,355 s each on 4 vCPUs (AMD EPYC, Intel Xeon).", "r²SCAN relaxation in our DFT code, 128 runs (168 atoms): 111 to 1,017 s each on 16 vCPUs (AMD EPYC, Intel Xeon).", "HSE06 single point in our DFT code, 4 runs (168 atoms): 610 to 1,222 s each on 16 vCPUs (AMD EPYC, Intel Xeon)."]}